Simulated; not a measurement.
{"formula": "K3SrAc2O6", "space_group": "C2/m", "property": "Bader charges", "method": {"name": "r²SCAN, with Bader's analysis of the density", "program": "our DFT code", "known_error": "In our tests on over 100 crystals, our DFT code's and VASP's mean charges of an element differed by 0.01 e in the median, and by about 0.3 e at most, in perchlorates, where our DFT code's match a calculation with all the electrons."}, "notes": ["Sites are numbered by element in the order of the structure's list, and are given only where an element's atoms differ by 0.05 e or more.", "A Bader charge is not an oxidation state: in a salt it's usually smaller, and in an alloy it also counts how the atoms share the space.", "Our own script averages the atoms' charges, and gives any maximum of the density on a bond between two like atoms of a non-metal or metalloid to those atoms.", "Electrons between the atoms, as in an electride, count as an atom's unless the density has a maximum there.", "The values leave out spin–orbit coupling.", "The remaining notes are on the crystal's structure and ground state.", "r²SCAN can give a metal moments that are too large, or that the real one lacks, and can choose the wrong order."], "caution": "The crystal's structure or ground state is in some doubt; see the notes after the results.", "values": {"mean_charges_e": {"K": 0.81, "Sr": 1.56, "Ac": 2.17, "O": -1.39}, "charges_of_unlike_sites_e": {"O1": -1.46, "O2": -1.36}, "mean_basin_volumes_Å3": {"K": 20.4, "Sr": 17.6, "Ac": 22.4, "O": 18.4}}, "structure": {"cell": {"a": 6.501, "b": 11.49, "c": 6.598, "beta": 108.24}, "sites": [["K", "2a", 0, 0, 0], ["K", "4g", 0, 0.3396, 0], ["Sr", "2d", 0, 0.5, 0.5], ["Ac", "4h", 0, 0.1643, 0.5], ["O", "4i", 0.2268, 0, 0.7021], ["O", "8j", 0.2426, 0.3312, 0.703]], "relaxed_in": "r²SCAN", "starting_structure": "a calculated one from the Alexandria database"}, "ground_state": {"method": "r²SCAN", "program": "our DFT code", "energy_above_hull_meV_per_atom": 51, "magnetic_order": "ferromagnetic", "kind_of_order_is_decided_in_this_method": false}, "notes_on_the_results": {"notes": ["The remaining notes are on the crystal's structure and ground state.", "The magnetic order is undecided, since the lowest states are too close to rank with confidence.", "The ground state's Fermi level lies about 0.2 eV below a gap of about 3.8 eV, with 1 hole between them for every 12 atoms. The crystal's carriers and moments are those of holes in its anions' p bands. A functional without exact exchange spreads such holes too far, and so can a hybrid on the same symmetric structure. A real crystal would probably trap them, on single anions or in bonds between two, and not be a magnetic metal."]}, "run_times": {"this_property": ["Our DFT code, r²SCAN single point with Bader charges (12 atoms, 8×8×8 k-mesh, spin-polarised): 72 s on 16 vCPUs (Intel Xeon)."]}}